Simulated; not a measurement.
{"formula": "MgRu2Al2", "space_group": "P4/mbm", "property": "optical response and colour of a metal", "method": {"name": "r²SCAN", "program": "dft", "known_error": "In our tests on 21 metals, its reflectance near 633 nm missed the measured one by 4 percentage points in the median, but by 19 to 28 in copper, TiN and AuAl₂, and in an earlier test by 38 in VN."}, "notes": ["The spectrum is that of independent particles, without local fields or spin–orbit coupling. The free electrons' damping isn't calculated, but taken as 0.1 eV. The transitions between bands are smeared by 0.1 eV, and their lifetimes, which would smooth peaks and dips, are left out.", "A reflectance is a flat surface's at normal incidence, and the colour is that of its mirror reflection in daylight. They and ε are means over polarisations. The film is free-standing and has that mean ε, and the sunlight is AM1.5G. The sphere is far smaller than the wavelength, and a value for a range is a mean over photon energy.", "The lowest plasmon is taken as the first energy at which ε₁ rises through zero with an ε₂ under 2, or under 5 if that zero is sharp. The strongest peak of energy loss can lie far higher. Over 8 eV ε₁ often grazes zero, so the plasmon can be many eV wide, and another zero could have counted. Its energy hasn't been tested against measurement."], "structure": {"cell": {"a": 6.917, "c": 3.047}, "sites": [["Mg", "2a", 0, 0, 0], ["Ru", "4h", 0.1617, 0.6617, 0.5], ["Al", "4g", 0.3676, 0.8676, 0]], "relaxed_in": "r²SCAN", "starting_structure": "a calculated one from the Alexandria database"}, "values": {"unscreened_plasma_energy_of_free_electrons_eV": 2.57, "least_unscreened_plasma_energy_over_polarisations_eV": 2.2, "polarisation_of_plasmon_and_onset": "across c", "lowest_plasmon_eV": 19.03, "interband_onset_eV": null, "reflectance_percent": {"450 nm": 37, "550 nm": 49, "633 nm": 54, "650 nm": 54}, "permittivity_at_633_nm": {"ε1": -0.69, "ε2": 15}, "interband_ε2": {"0.5 eV": 34, "0.75 eV": 68, "1 eV": 33, "1.25 eV": 22, "1.5 eV": 19, "2 eV": 14, "3 eV": 6.9, "5 eV": 8.4}, "plasmonic_quality_−ε1/ε2_at_633_nm": 0.05, "colour_CIELAB": {"L*": 76, "a*": 1, "b*": 13, "C*": 13}, "sunlight_absorbed_by_an_opaque_piece_percent": 48, "daylight_through_a_10_nm_film_percent": 36, "width_of_hyperbolic_range_eV": 0.0, "absorption_of_a_small_sphere_in_water_um2_per_um3": {"400 to 700 nm": 22, "700 to 1350 nm": 5.2}, "mean_interband_ε2_from_800_to_2500_nm": 37}, "ground_state": {"method": "r²SCAN", "program": "dft", "energy_above_hull_meV_per_atom": 82, "magnetic_order": "none"}, "notes_on_the_results": {"notes": ["The free electrons' plasma energy is 2.57 eV (2.7 across c and 2.2 along c). The plasmon is given for light polarised across c, where the crystal conducts best. That polarisation's ε₁ first rises through zero at 0.32 eV, but with an ε₂ of 46 that is too damped to count as a plasmon. The lowest zero that is sharp, or has little loss, is the plasmon at 19.03 eV.", "Up to 8 eV, the mean ε₂ of the transitions between bands has local peaks of 71 at 0.7 eV and 10 at 5.4 eV. For light polarised across c, the ε₂ of the transitions between bands is already over 1 at 0.3 eV, the lowest energy that is looked at, so no onset is given. A clear window, in which it stays under 1 just above the plasmon, is looked for only where the plasmon lies under 5 eV.", "At 633 nm, by axis, ε is −7.3 + 16i across c and 13 + 13i along c. Depending on the polarisation, it reflects 61% across c and 42% along c, a contrast of 19 points.", "Between 0.5 and 5 eV, a small sphere of it in water absorbs with its most prominent peak at 3.16 eV, where its cross-section for each volume is 31 μm² per μm³ and ε is 0.35 + 6.3i for the polarisation that absorbs most. The sphere's plasmon needs ε₁ near −3.5 and a small ε₂.", "From 0.76 eV to 2.82 eV, ε₁ is negative for one polarisation and positive for another, and that is the widest of several such stretches. But to count as hyperbolic it has to be larger in size than ε₂ in both, and no such range is 0.05 eV wide. Within that stretch it comes nearest at 2.12 eV, where ε is −6.6 + 11i across c and 9.9 + 15i along c."]}, "run_times": {"this_property": ["r²SCAN single point with independent-particle optics (10 atoms, 400 k-points, 200-point k-mesh for the optics, 116 bands, k·p interpolation between the k-points): 45 s on 4 vCPUs (AMD EPYC)."]}}